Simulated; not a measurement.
{"formula": "Cd3O2S", "space_group": "Cc", "property": "point defect", "of": {"defect": "S vacancy"}, "method": {"name": "DD-RSH-CAM supercell at one k-point, with the atoms held where r²SCAN left them after a search in PBEsol, and corrected for its size", "program": "VASP 6.6.1, with our DFT code for the band gap and the permittivities, and pydefect 0.10.1 for the correction", "known_error": "Seven anion vacancies' levels were 0.2 eV from measured ones on average."}, "notes": ["The remaining notes are on the crystal's structure and ground state.", "The gap of an oxide of Zn, Cd, In or tetravalent Sn in r²SCAN is often half the real one."], "caution": "Some of these results are doubtful; see the notes after them.", "values": {"host_band_gap_eV": 1.58, "stable_charges": [2, 1, 0], "further_charges_may_be_stable": true, "transition_levels": [{"charges": "+2/+1", "above_valence_band_eV": 1.53, "below_conduction_band_eV": 0.05, "kind": "shallow donor"}, {"charges": "+1/0", "above_valence_band_eV": 1.56, "below_conduction_band_eV": 0.01, "kind": "shallow donor"}]}, "structure": {"cell": {"a": 6.493, "b": 11.371, "c": 6.449, "beta": 108.76}, "sites": [["Cd", "4a", 0, 0.0804, 0], ["Cd", "4a", 0.0561, 0.2263, 0.5059], ["Cd", "4a", 0.0568, 0.3956, 0.0427], ["O", "4a", 0.4116, 0.2587, 0.6427], ["O", "4a", 0.4101, 0.4185, 0.1387], ["S", "4a", 0.4112, 0.0903, 0.1324]], "relaxed_in": "r²SCAN", "starting_structure": "a calculated one from the Alexandria database"}, "ground_state": {"method": "r²SCAN", "program": "our DFT code", "energy_above_hull_meV_per_atom": 88, "magnetic_order": "none"}, "notes_on_the_results": {"notes": ["Those differ slightly, which adds to the error of any difference between the runs, and can by itself fail a check.", "Charges from +2 to 0 were calculated, in a supercell of 48 atoms whose images lie 9.9 Å apart. There, at one mean-value k-point, away from Γ, VASP relaxed seven defect structures with PBEsol, and then, with r²SCAN, the best at each charge that the defect held. A relaxation stops, often at its first step in the second functional, once it is predicted to gain under 4 meV more in the first or 8 meV in the second, and that gain is counted. One that runs out of steps may have up to 50 meV left. The size correction (after Kumagai and Oba) uses a static permittivity of 10.9 to 11.1 by axis, from our DFT code's perturbation theory with r²SCAN. That functional gives this crystal a direct gap of only 0.42 eV, so the permittivity is a rough one, from a coarse k-mesh that avoids the points of high symmetry.", "VASP then ran DD-RSH-CAM on three of the defect's structures and on the perfect cell, with the atoms held. Those are the states that were stable in r²SCAN or might become so, and the hybrid hasn't tested any other charge. The valence-band top is the perfect cell's highest level, moved by r²SCAN's step from its k-point to the true top, and the gap of 1.6 eV is DD-RSH-CAM's by our DFT code. DD-RSH-CAM's share of exact exchange falls from 100% at short range to 15% at long range, which is the inverse of the crystal's electronic permittivity, and is half way between at 0.4 Å.", "As the Fermi level rises through the gap, the defect's charge goes from +2 to +1, then 0. (+2/+1) is shallow: no deeper state of its electron was found, and a hydrogen-like model with a calculated band mass of 0.11 free-electron masses binds it by roughly 0.052 eV. (+1/0) is shallow: no deeper state of its electron was found, and a hydrogen-like model with a calculated band mass of 0.11 free-electron masses binds it by roughly 0.013 eV. No negative state was found to be stable in the gap.", "Counting from the valence-band top, the study from r²SCAN's energies, in HSE06's gap of 1.1 eV, has (+2/+1) shallow, about 0.052 eV from the conduction-band bottom by a hydrogen-like model; (+1/0) shallow, about 0.013 eV from the conduction-band bottom by a hydrogen-like model.", "At a charge of +2, its 4 nearest Cd (at first 2.51 to 2.55 Å away) move by 0.2 to 0.5 Å outwards.", "In DD-RSH-CAM some of the charge is in a band at a charge of +1, so that state is left out.", "No run was made at a negative charge, since the search stops where PBEsol shows no level of the defect's own for more electrons, so such a state isn't ruled out.", "These further numbers aren't settled. A state at a charge of +1 isn't counted, since some of the charge is in a band. If it is counted, then by DD-RSH-CAM's own states, at +2, +1 and 0, (+2/+1) lies 0.15 eV inside the conduction band. The energy of so spread an electron depends on the cell. At its one k-point, the perfect crystal's lowest empty level lies 1.08 eV above the conduction-band bottom, and the electron gains up to 0.29 eV by exchange with itself.", "The study in r²SCAN has these doubts, which the hybrid hasn't tested. With the Fermi level at the valence-band top, Cd on S's site and a distant vacancy of Cd together cost 1.4 eV less, so there this vacancy may turn into such a pair.", "A shallow level's depth isn't the hybrid's own, since the model takes its mass and permittivity from the study in r²SCAN. In our tests on nine oxides of Zn, Cd or main-group metals, DD-RSH-CAM's gap was always wider than the measured one, by 0.7 eV on average. So this gap may be too wide, and levels may lie nearer one edge or both than is given."]}, "run_times": {"this_property": ["Our DFT code, r²SCAN DFPT permittivity and Born charges with their ground state (12 atoms, 192 k-points, further k-points of its own for the field's response): 2.9 min on 16 vCPUs (AMD EPYC).", "Our DFT code, RPA@r²SCAN dielectric matrix at one q-point with its ground state (12 atoms, 3 k-points, 940 empty bands, 150 eV screening cutoff): 32 s on 16 vCPUs (Intel Xeon).", "Our DFT code, DD-RSH-CAM single point (12 atoms, 80 k-points): 5.4 min on 16 vCPUs (Intel Xeon).", "Our DFT code, r²SCAN single point (12 atoms, 36 k-points): 7 s on 4 vCPUs (AMD EPYC 9R45).", "Our DFT code, HSE06 single point (12 atoms, 80 k-points): 84 s on 16 vCPUs (Intel Xeon).", "Our DFT code, r²SCAN single point with band energies (12 atoms, 100 k-points, bands at 4 k-points): 21 s on 4 vCPUs (Intel Xeon 6975P-C).", "Our DFT code, r²SCAN DFPT permittivity and Born charges with their ground state (12 atoms, 36 k-points): 15 min on 4 vCPUs (Intel Xeon Platinum 8488C).", "Our DFT code, r²SCAN DFPT Γ-point phonons with their ground state (12 atoms, 36 k-points): 75 min on 4 vCPUs (Intel Xeon 6975P-C).", "pydefect, finite-size charge corrections, 7 runs: 2 to 3 s each on 4 vCPUs, summing to 16 s.", "Its runs, timed or not, include those on the perfect crystal, and the semilocal search for the defect's structures."]}}